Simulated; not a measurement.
{"formula": "Tl3AsSe3", "space_group": "R3m", "property": "an insulator's quasiparticle gap, as photoemission measures it", "method": {"name": "G₀W₀, starting from the crystal as relaxed in r²SCAN+rVV10", "program": "dft", "settings": {"start": "HSE06"}, "as_run": ["G₀W₀ from HSE06, by the DFT code, on the structure that r²SCAN+rVV10 relaxed in the DFT code, with the screening's full dependence on frequency and without spin–orbit coupling or phonons."], "by_quantity": ["band gap, least direct gap: G₀W₀ from HSE06"], "in_general": "One step of many-body perturbation theory corrects a starting functional's band edges for screened exchange and correlation. Excitons, phonons and spin–orbit coupling, which usually lower absorption edges, are left out. Started from r²SCAN it averaged 0.1 eV above 24 simple solids' measured gaps, and started from HSE06 0.3, scattering by 0.2. From r²SCAN, shallow filled d levels left gaps too narrow, by 1.4 eV in CuCl and 0.5 in ZnO, probably partly because our basis is incomplete. The DFT code calculates the quasiparticle levels. Our own scripts extrapolate them in plane waves and k-points, interpolate the corrections onto the crystal's denser bands, and for heavy atoms may estimate spin–orbit coupling from its effect in r²SCAN."}, "notes": ["G₀W₀ from HSE06, by the DFT code, on the structure that r²SCAN+rVV10 relaxed in the DFT code, with the screening's full dependence on frequency and without spin–orbit coupling or phonons."], "structure": {"cell": {"a": 9.901, "c": 7.114}, "sites": [["Tl", "9b", 0.1288, 0.8712, 0], ["As", "3a", 0, 0, 0.5906], ["Se", "9b", 0.1257, 0.8743, 0.4428]], "relaxed_in": "r²SCAN+rVV10", "starting_structure": "a calculated one from the Materials Project"}, "values": {"band_gap_by_G₀W₀_from_HSE06_in_eV": 1.43, "least_direct_gap_by_G₀W₀_from_HSE06_in_eV": 1.43, "excess_of_the_least_direct_gap_over_the_band_gap_by_G₀W₀_from_HSE06_in_eV": 0}, "notes_on_the_results": {"notes": ["Band gap by G₀W₀: 1.43 eV, direct, at the zone-boundary point k = (0, 1, 0.5). Here k is in the reciprocal axes of the conventional cell.", "In HSE06, G₀W₀'s two edge states lie 1.02 eV apart. With bare exact exchange in place of HSE06's exchange and correlation they would lie 5.2 eV apart, so screening takes back 3.8 eV. The quasiparticles' weights Z are 0.77 at the top and 0.80 at the bottom.", "Convergence: 64 k-points, with the screening and the empty bands cut off at 100 eV, give an unconverged 1.18 eV. Extrapolating the mesh, from 32 and 64 points, changes that by +0.02 eV. Extrapolating the basis, by runs with harder PAW files and cutoffs of up to 260 eV on a coarser mesh, from r²SCAN, and by a remainder that is fitted to higher cutoffs in small cells, changes it by +0.23 eV. The numerical error is about ±0.06 eV, mostly from the basis.", "Spin–orbit coupling narrows r²SCAN's gap by 0.10 eV."], "on_the_method": {"caveats": ["The numerical error is about ±0.06 eV, mostly from the basis."], "uncertainty_of_the_calculation": {"band gap": "0.06 eV"}}}, "run_times": {"this_calculation": ["G₀W₀@HSE06 quasiparticle energies with their ground state, 2 runs (7 atoms, 508 bands, 100 eV screening cutoff): 3.5 min (32 k-points) and 9.6 min (4×4×4 k-mesh) on 16 vCPUs (AMD EPYC).", "G₀W₀@r²SCAN quasiparticle energies with their ground state, 3 runs (7 atoms, 4 k-points): from 36 s (508 bands, 100 eV screening cutoff) to 5.3 min (1,032 bands, 165 eV screening cutoff) on 4 vCPUs (Intel Xeon), summing to 7.5 min.", "G₀W₀@r²SCAN quasiparticle energies with their ground state (7 atoms, 4 k-points, 1,980 bands, 260 eV screening cutoff): 5.4 min on 16 vCPUs (AMD EPYC).", "r²SCAN+rVV10 single point with band energies (7 atoms, 5×5×5 k-mesh, bands at 13 k-points): 13 s on 4 vCPUs (Intel Xeon).", "r²SCAN single point, 2 runs (7 atoms): 5 s (54 k-points) and 12 s (6×6×6 k-mesh) on 4 vCPUs (Intel Xeon).", "r²SCAN single point with band energies, 3 runs (7 atoms, 5×5×5 k-mesh): from 7 s (bands at 2 k-points) to 24 s (bands at 103 k-points) on 4 vCPUs (Intel Xeon), summing to 41 s.", "r²SCAN+SOC single point with band energies (7 atoms, 100 k-points, with a search for the band edges over many further k-points): 59 s on 16 vCPUs (AMD EPYC).", "Together these used 5.8 vCPU-hours."]}}